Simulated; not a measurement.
{"material": "amorphous SiO₂/largely crystalline HfO₂ with an oxide layer of 50% Ge and 50% Tl", "family": "dipole layers between amorphous silica and largely crystalline hafnia", "design": {"dopant": "Tl", "codopant": "Ge", "share": 50}, "added_cations_1e14_per_cm2": {"Ge": 3.63, "Tl": 3.63}, "method": "Learned potentials made this structure. NEP89 quenched the two films, and PET-MAD relaxed them, and then, with every mass set to 25 u, melted the middle of the stack at 5000 K, held it at 3200 K for 4.5 ps, cooled it to 1400 K in 9 ps and then to 100 K, and relaxed it. r²SCAN at 500 eV (PAW, Γ point, dipole correction) then relaxed it for up to 12 steps, towards 0.12 eV/Å. Atoms tagged 0 stayed where the potentials put them, and those tagged 2 moved as one body. The undoped stacks' and crystalline oxides' values were calculated beforehand in the DFT code, with the same PAW files. A threshold shift is the vacuum step of a blank, which is the same stack with a layer of HfO₂, less this stack's.", "check_against_measurements": "This method missed its check: for six elements, differences between mean shifts were 0.32 V off, where 0.25 was allowed and predicting no change gives 0.44. That supports a large change's direction, and not its size. The other quantities are unchecked. No measured shift was compared for Ge. No measured shift was compared for Tl.", "limits": "There is no silicon channel, gate metal or fixed charge, and the layer was put at the interface by hand. The potentials have no explicit long-range electrostatics. PET-MAD's energies favour large dipoles more than r²SCAN's do, so it probably exaggerates differences between layers. The slab's free faces can set its gap. The melt's height is fixed by an assumed volume for each oxide, which the added thickness mostly repeats.", "note": "This is one small glass. Its step scatters from glass to glass by 0.6 to 1.2 V, depending on the layer, so only the mean of many is a prediction. A state's shares are as the DFT code divides it among the atoms, and another division would give other shares.", "zero_of_the_shifts": "The blank only adds HfO₂ to HfO₂, which should shift nothing, yet its vacuum step lies 0.26 ± 0.05 V from that of the stack with no layer, for an unknown cause. So the zero of these shifts is unsure by about that much, and those from the blank were mostly more negative than the measured ones.", "threshold_shift_of_all_cells_V": {"mean": -0.809, "standard_error": 0.084, "cells": 128, "mean_from_the_stack_with_no_layer": -0.544}, "r2SCAN": {"vacuum_step_hafnia_less_silica_eV": -1.163, "slab_gap_eV": 3.904, "highest_filled_state_shares": {"O": 0.95, "Si": 0.0, "Hf": 0.04, "Ge": 0.01, "Tl": 0.0}, "lowest_empty_state_shares": {"O": 0.32, "Si": 0.01, "Hf": 0.03, "Ge": 0.02, "Tl": 0.62}, "threshold_shift_V": -0.429, "largest_force_left_eV_per_angstrom": 0.334, "dopants": {"Ge": {"effective_coordination_number": 3.95, "oxygen_bond_angstrom": 1.75, "share_of_its_oxygens_on_Si": 0.36, "share_of_its_oxygens_on_Hf": 0.5}, "Tl": {"effective_coordination_number": 3.07, "oxygen_bond_angstrom": 2.598, "share_of_its_oxygens_on_Si": 0.25, "share_of_its_oxygens_on_Hf": 0.67}}, "Si_O_Si_bridges": 44, "oxygens_on_one_Si": 8, "O_O_bonds": 0}, "structure_from_the_learned_potentials": {"cell_angstrom": [10.5, 10.5, 29.0], "elements": "O O O Si O Si O Si O O O Si Si O Si O Si O O Si O O O Si Si O O O Si Si O Si O Si O Si O Si O Si O O Si O Si O O O O Si O O O O O O O O O O Si O Si O Si O O O O O Si O O O O O Hf O Hf Hf Hf Hf O O O O Hf O O Hf O O Hf O O Hf O O Hf O O O Hf O O O O Hf O Hf Hf O O O Hf O Hf O Hf O Hf O O Hf O O O O O O O O O O Hf Hf O Hf O Hf O O Hf O O O Ge O Tl O Tl Ge O O Tl Ge O O Ge O Tl O", "tags": "000101100101110000010110110111000110101010011011010010101100001101010001111121112211212122222212221121112121221222111212111222212112112122122112111111111111111111", "positions_angstrom": [[5.747, 2.725, 7.586], [1.735, 3.892, 5.618], [0.318, 4.396, 7.764], [6.232, 3.088, 9.087], [6.294, 5.914, 7.447], [5.397, 2.097, 14.375], [2.381, 4.281, 9.635], [0.259, 4.372, 6.137], [9.318, 0.576, 5.356], [9.628, 4.596, 12.78], [5.131, 6.697, 5.351], [9.6, 8.569, 11.126], [0.996, 4.97, 9.13], [0.199, 1.83, 12.381], [8.843, 1.992, 6.016], [10.344, 5.91, 5.734], [7.461, 5.685, 8.549], [9.013, 8.357, 5.996], [1.593, 8.544, 7.72], [6.559, 9.001, 10.893], [6.5, 4.325, 5.396], [5.692, 8.988, 9.547], [0.734, 10.209, 18.407], [5.953, 2.95, 5.998], [1.574, 8.043, 9.226], [6.054, 7.768, 11.824], [3.918, 0.04, 8.583], [10.38, 4.972, 10.326], [10.354, 5.681, 11.791], [4.228, 8.966, 8.902], [9.634, 3.344, 5.526], [9.035, 6.769, 6.198], [1.346, 0.962, 8.389], [3.776, 4.58, 10.439], [5.748, 2.197, 12.75], [6.416, 5.857, 5.817], [0.292, 8.552, 10.042], [2.049, 9.017, 6.238], [6.621, 1.891, 10.11], [10.226, 0.905, 8.419], [7.062, 6.419, 9.912], [4.352, 7.884, 7.69], [3.193, 3.701, 6.346], [1.476, 6.48, 8.994], [5.98, 6.248, 11.15], [0.735, 9.336, 5.38], [2.987, 8.514, 9.887], [6.369, 5.13, 12.171], [9.304, 1.963, 7.585], [6.646, 1.418, 11.669], [8.743, 6.346, 7.771], [9.842, 10.011, 7.693], [1.376, 5.998, 12.307], [4.4, 3.028, 5.433], [8.136, 8.918, 10.527], [3.531, 5.275, 6.827], [4.907, 3.688, 9.758], [4.45, 6.072, 10.508], [7.236, 1.981, 5.681], [2.794, 10.474, 6.345], [9.833, 9.723, 6.092], [7.792, 6.409, 5.243], [9.645, 0.886, 11.589], [8.213, 1.433, 12.098], [3.943, 6.858, 6.453], [9.804, 1.0, 9.983], [7.516, 4.09, 8.866], [9.566, 7.103, 11.843], [2.828, 7.73, 5.64], [3.059, 2.506, 7.468], [2.815, 0.906, 7.698], [6.186, 10.346, 11.725], [2.12, 2.411, 19.91], [6.851, 2.083, 15.107], [0.698, 4.818, 18.407], [0.373, 5.887, 15.62], [0.541, 5.492, 23.327], [2.128, 3.668, 16.437], [9.422, 9.266, 17.79], [0.483, 6.445, 19.682], [2.292, 8.157, 22.222], [7.54, 5.493, 23.327], [8.541, 0.169, 16.717], [4.15, 2.695, 18.197], [7.542, 6.745, 21.743], [3.939, 5.227, 17.38], [9.29, 8.156, 22.225], [5.749, 0.063, 19.466], [7.539, 4.021, 21.939], [5.787, 2.906, 22.229], [0.54, 9.272, 21.939], [9.289, 4.345, 23.754], [7.542, 0.241, 23.333], [7.538, 1.495, 21.751], [9.46, 7.938, 20.108], [0.54, 0.24, 23.333], [5.795, 9.594, 23.754], [2.29, 4.343, 23.757], [0.032, 4.189, 16.644], [2.717, 5.414, 19.801], [7.543, 9.274, 21.936], [6.019, 2.732, 20.166], [7.701, 4.002, 19.052], [7.305, 2.186, 18.09], [5.785, 1.537, 23.705], [8.977, 5.506, 19.573], [2.288, 6.785, 23.695], [2.354, 8.852, 18.248], [5.79, 6.788, 23.697], [4.039, 5.493, 23.325], [8.319, 2.037, 16.372], [4.037, 4.02, 21.937], [9.288, 9.592, 23.757], [9.292, 1.535, 23.705], [4.198, 1.348, 19.555], [9.886, 8.637, 15.873], [7.627, 7.092, 19.617], [2.288, 1.533, 23.708], [0.205, 1.418, 19.391], [5.788, 4.347, 23.751], [2.622, 3.922, 18.504], [1.581, 3.592, 13.841], [4.47, 0.829, 14.659], [2.288, 2.903, 22.232], [0.54, 6.744, 21.742], [4.04, 6.746, 21.742], [2.293, 9.591, 23.752], [0.475, 7.55, 17.967], [9.293, 6.786, 23.699], [3.305, 0.056, 18.38], [4.077, 7.815, 18.163], [0.54, 1.493, 21.75], [2.068, 7.949, 20.055], [5.816, 7.839, 20.191], [9.288, 2.905, 22.231], [4.442, 6.482, 19.476], [4.037, 1.494, 21.75], [5.793, 8.157, 22.223], [2.185, 8.371, 16.195], [4.042, 0.24, 23.332], [4.045, 9.273, 21.938], [9.094, 2.724, 20.081], [7.354, 1.063, 19.769], [0.54, 4.02, 21.94], [4.691, 3.49, 14.931], [8.554, 4.144, 17.163], [2.483, 4.911, 13.138], [9.761, 2.908, 15.027], [5.728, 9.411, 16.934], [3.494, 4.136, 11.976], [2.196, 0.953, 15.846], [3.601, 4.531, 15.819], [6.294, 5.496, 19.144], [10.463, 2.291, 17.63], [3.86, 9.374, 13.373], [0.663, 7.523, 16.107], [7.76, 8.175, 17.994], [3.238, 5.69, 14.512], [10.442, 3.176, 13.444], [9.065, 0.129, 19.467], [7.206, 5.474, 14.256], [9.928, 9.852, 12.077]]}, "structure_after_r2SCAN": {"cell_angstrom": [10.5, 10.5, 29.0], "elements": "O O O Si O Si O Si O O O Si Si O Si O Si O O Si O O O Si Si O O O Si Si O Si O Si O Si O Si O Si O O Si O Si O O O O Si O O O O O O O O O O Si O Si O Si O O O O O Si O O O O O Hf O Hf Hf Hf Hf O O O O Hf O O Hf O O Hf O O Hf O O Hf O O O Hf O O O O Hf O Hf Hf O O O Hf O Hf O Hf O Hf O O Hf O O O O O O O O O O Hf Hf O Hf O Hf O O Hf O O O Ge O Tl O Tl Ge O O Tl Ge O O Ge O Tl O", "tags": "000101100101110000010110110111000110101010011011010010101100001101010001111121112211212122222212221121112121221222111212111222212112112122122112111111111111111111", "positions_angstrom": [[5.747, 2.725, 7.586], [1.735, 3.892, 5.618], [0.318, 4.396, 7.764], [6.255, 3.067, 9.084], [6.294, 5.914, 7.447], [5.462, 1.96, 14.276], [2.411, 4.249, 9.621], [0.259, 4.372, 6.137], [9.318, 0.576, 5.356], [9.688, 4.508, 12.766], [5.131, 6.697, 5.351], [9.619, 8.502, 11.126], [1.034, 4.955, 9.123], [0.312, 1.764, 12.265], [8.843, 1.992, 6.016], [10.344, 5.91, 5.734], [7.461, 5.685, 8.549], [9.013, 8.357, 5.996], [1.593, 8.544, 7.72], [6.592, 8.96, 10.872], [6.5, 4.325, 5.396], [5.706, 8.988, 9.538], [1.087, 9.967, 18.261], [5.953, 2.95, 5.998], [1.601, 8.016, 9.218], [6.059, 7.748, 11.811], [3.918, 0.04, 8.583], [10.44, 4.968, 10.333], [10.413, 5.635, 11.818], [4.238, 8.967, 8.903], [9.634, 3.344, 5.526], [9.035, 6.769, 6.198], [1.346, 0.962, 8.389], [3.798, 4.534, 10.444], [5.823, 2.175, 12.675], [6.416, 5.857, 5.817], [0.317, 8.49, 10.05], [2.049, 9.017, 6.238], [6.68, 1.847, 10.06], [10.226, 0.905, 8.419], [7.052, 6.402, 9.91], [4.352, 7.884, 7.69], [3.193, 3.701, 6.346], [1.535, 6.455, 8.956], [5.988, 6.227, 11.157], [0.735, 9.336, 5.38], [3.005, 8.498, 9.884], [6.41, 5.127, 12.183], [9.304, 1.963, 7.585], [6.729, 1.384, 11.622], [8.743, 6.346, 7.771], [9.842, 10.011, 7.693], [1.431, 5.947, 12.355], [4.4, 3.028, 5.433], [8.163, 8.818, 10.495], [3.531, 5.275, 6.827], [4.936, 3.645, 9.775], [4.461, 6.03, 10.524], [7.236, 1.981, 5.681], [2.794, 10.474, 6.345], [9.833, 9.723, 6.092], [7.792, 6.409, 5.243], [9.689, 0.832, 11.564], [8.292, 1.46, 12.074], [3.943, 6.858, 6.453], [9.793, 0.939, 9.964], [7.516, 4.09, 8.866], [9.611, 7.048, 11.87], [2.828, 7.73, 5.64], [3.059, 2.506, 7.468], [2.815, 0.906, 7.698], [6.31, 10.312, 11.707], [2.536, 2.027, 19.955], [6.894, 1.58, 14.97], [1.064, 4.817, 18.111], [0.608, 5.652, 15.472], [0.883, 5.086, 23.228], [2.469, 3.416, 16.242], [9.756, 9.062, 17.632], [0.786, 6.192, 19.557], [2.634, 7.75, 22.124], [7.882, 5.086, 23.228], [9.105, 0.109, 16.568], [4.379, 2.384, 18.086], [7.884, 6.338, 21.645], [4.195, 4.943, 17.38], [9.632, 7.749, 22.126], [6.108, -0.276, 19.333], [7.881, 3.614, 21.841], [6.13, 2.499, 22.13], [0.882, 8.865, 21.841], [9.631, 3.938, 23.656], [7.884, -0.166, 23.234], [7.88, 1.088, 21.653], [9.766, 7.586, 20.03], [0.882, -0.167, 23.235], [6.137, 9.187, 23.656], [2.632, 3.936, 23.658], [0.402, 3.939, 16.496], [3.008, 4.967, 19.731], [7.885, 8.867, 21.837], [6.367, 2.374, 20.064], [8.04, 3.658, 18.977], [7.571, 1.856, 17.976], [6.127, 1.13, 23.607], [9.299, 5.169, 19.436], [2.631, 6.378, 23.596], [2.682, 8.536, 18.138], [6.132, 6.381, 23.598], [4.381, 5.086, 23.226], [8.393, 1.815, 16.169], [4.379, 3.613, 21.838], [9.63, 9.185, 23.659], [9.634, 1.128, 23.607], [4.547, 1.057, 19.463], [10.179, 8.405, 15.7], [7.936, 6.762, 19.497], [2.63, 1.126, 23.609], [0.626, 1.085, 19.39], [6.13, 3.94, 23.652], [2.76, 3.478, 18.416], [1.635, 3.515, 13.81], [4.324, 0.865, 14.489], [2.63, 2.496, 22.133], [0.882, 6.338, 21.643], [4.383, 6.339, 21.643], [2.635, 9.184, 23.654], [0.726, 7.379, 17.834], [9.635, 6.379, 23.6], [3.637, -0.295, 18.39], [4.392, 7.491, 18.072], [0.882, 1.086, 21.651], [2.376, 7.593, 19.917], [6.122, 7.41, 20.078], [9.63, 2.498, 22.132], [4.718, 6.049, 19.309], [4.379, 1.087, 21.651], [6.135, 7.75, 22.124], [2.492, 8.081, 16.071], [4.384, -0.167, 23.234], [4.387, 8.866, 21.84], [9.448, 2.352, 19.965], [7.707, 0.718, 19.656], [0.882, 3.613, 21.841], [5.109, 3.46, 14.907], [8.953, 3.708, 17.098], [2.55, 4.85, 13.165], [9.905, 2.669, 14.931], [5.984, 9.094, 16.97], [3.524, 4.073, 11.971], [2.121, 0.735, 15.704], [3.894, 4.365, 15.78], [6.639, 5.141, 18.963], [11.407, 2.281, 17.839], [4.116, 9.007, 13.772], [0.936, 7.277, 15.987], [8.082, 7.986, 17.936], [3.439, 5.547, 14.499], [10.524, 3.072, 13.354], [9.426, -0.184, 19.337], [7.23, 5.396, 14.259], [9.907, 9.798, 12.071]]}, "run_times": ["melt and quench of 2 cells with the learned potential PET-MAD, 64 runs (162 atoms): 2,270 to 5,699 s each on 4 vCPUs (AMD EPYC, Intel Xeon).", "r²SCAN relaxation, 128 runs (162 atoms): 89 to 699 s each on 16 vCPUs (AMD EPYC, Intel Xeon).", "HSE06 single point, 4 runs (162 atoms): 408 to 1,136 s each on 16 vCPUs (AMD EPYC, Intel Xeon)."]}